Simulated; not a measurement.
{"material": "amorphous SiO₂/largely crystalline HfO₂ with an oxide layer of 75% V and 25% Ca", "family": "dipole layers between amorphous silica and largely crystalline hafnia", "design": {"dopant": "Ca", "codopant": "V", "share": 75}, "added_cations_1e14_per_cm2": {"Ca": 1.81, "V": 5.44}, "method": "Learned potentials made this structure. NEP89 quenched the two films, and PET-MAD relaxed them, and then, with every mass set to 25 u, melted the middle of the stack at 5000 K, held it at 3200 K for 4.5 ps, cooled it to 1400 K in 9 ps and then to 100 K, and relaxed it. r²SCAN at 500 eV (PAW, Γ point, dipole correction) then relaxed it for up to 12 steps, towards 0.12 eV/Å. Atoms tagged 0 stayed where the potentials put them, and those tagged 2 moved as one body. The undoped stacks' and crystalline oxides' values were calculated beforehand in the DFT code, with the same PAW files. A threshold shift is the vacuum step of a blank, which is the same stack with a layer of HfO₂, less this stack's.", "check_against_measurements": "This method missed its check: for six elements, differences between mean shifts were 0.32 V off, where 0.25 was allowed and predicting no change gives 0.44. That supports a large change's direction, and not its size. The other quantities are unchecked. No measured shift was compared for Ca. No measured shift was compared for V.", "limits": "There is no silicon channel, gate metal or fixed charge, and the layer was put at the interface by hand. The potentials have no explicit long-range electrostatics. PET-MAD's energies favour large dipoles more than r²SCAN's do, so it probably exaggerates differences between layers. The slab's free faces can set its gap. The melt's height is fixed by an assumed volume for each oxide, which the added thickness mostly repeats.", "note": "This is one small glass. Its step scatters from glass to glass by 0.6 to 1.2 V, depending on the layer, so only the mean of many is a prediction. A state's shares are as the DFT code divides it among the atoms, and another division would give other shares.", "zero_of_the_shifts": "The blank only adds HfO₂ to HfO₂, which should shift nothing, yet its vacuum step lies 0.26 ± 0.05 V from that of the stack with no layer, for an unknown cause. So the zero of these shifts is unsure by about that much, and those from the blank were mostly more negative than the measured ones.", "threshold_shift_of_all_cells_V": {"mean": -0.392, "standard_error": 0.072, "cells": 125, "mean_from_the_stack_with_no_layer": -0.116}, "left_out_of_the_mean_because": "the gap was under 0.2 eV", "r2SCAN": {"vacuum_step_hafnia_less_silica_eV": -1.605, "slab_gap_eV": 0.035, "highest_filled_state_shares": {"Si": 0.01, "O": 0.22, "Hf": 0.02, "V": 0.75, "Ca": 0.0}, "lowest_empty_state_shares": {"Si": 0.01, "O": 0.23, "Hf": 0.02, "V": 0.74, "Ca": 0.0}, "threshold_shift_V": 0.201, "largest_force_left_eV_per_angstrom": 0.109, "dopants": {"Ca": {"effective_coordination_number": 4.94, "oxygen_bond_angstrom": 2.319, "share_of_its_oxygens_on_Si": 0.18, "share_of_its_oxygens_on_Hf": 0.55}, "V": {"effective_coordination_number": 4.02, "oxygen_bond_angstrom": 1.757, "share_of_its_oxygens_on_Si": 0.3, "share_of_its_oxygens_on_Hf": 0.43}}, "Si_O_Si_bridges": 44, "oxygens_on_one_Si": 8, "O_O_bonds": 1}, "structure_from_the_learned_potentials": {"cell_angstrom": [10.5, 10.5, 29.0], "elements": "Si O Si O O Si Si O Si O O O O Si O Si O O O O Si O Si O O Si Si Si O O O O Si O O Si O O O Si O O O Si O Si O O O O O O O Si Si O O O O O O O Si Si Si O Si O O Si O O O Hf O O O Hf Hf O Hf O O O O O O O O O O Hf O O O Hf O O O Hf O O O O O Hf O O O Hf O Hf O Hf Hf O Hf O O O O O Hf Hf O Hf Hf O O O Hf O Hf Hf O O Hf O O O Hf O Hf Hf V O V O O O O O O O Ca O V O O O O O V Ca V O O O V", "tags": "0000110001101111111110100001111010101101010011010100110011100000000011001221112122121221222111111121221122212212212212111222111122122112212221111111111111111111111111111", "positions_angstrom": [[4.75, 7.036, 8.396], [2.42, 5.132, 5.651], [0.911, 1.338, 5.916], [9.968, 1.146, 5.146], [9.062, 9.17, 19.141], [7.303, 5.643, 9.021], [4.015, 5.354, 6.028], [6.361, 6.863, 8.606], [9.177, 10.267, 5.58], [10.258, 8.138, 9.644], [3.605, 2.057, 11.324], [8.077, 5.046, 7.749], [10.306, 4.154, 12.551], [3.379, 0.814, 10.245], [6.313, 4.637, 9.831], [0.055, 8.188, 11.252], [2.583, 4.304, 10.304], [1.566, 7.552, 11.53], [4.399, 0.861, 9.022], [2.222, 8.627, 9.282], [1.458, 4.62, 9.169], [4.184, 5.686, 7.637], [3.259, 3.665, 11.618], [8.884, 2.545, 7.861], [4.571, 6.675, 5.24], [6.017, 2.934, 6.003], [1.333, 4.062, 6.244], [7.341, 1.813, 11.121], [4.062, 7.835, 12.422], [6.868, 7.958, 11.764], [3.527, 9.98, 11.205], [9.097, 10.41, 7.22], [10.094, 3.266, 11.212], [2.568, 8.235, 5.259], [1.829, 0.759, 9.829], [8.727, 3.839, 6.888], [0.275, 9.775, 11.606], [6.887, 1.188, 9.667], [7.56, 3.459, 5.799], [7.959, 6.751, 11.588], [10.188, 4.301, 6.251], [6.242, 2.862, 11.66], [1.618, 2.688, 5.41], [0.97, 7.788, 8.612], [1.286, 6.192, 8.812], [0.455, 0.59, 10.677], [4.386, 8.223, 7.336], [0.428, 1.911, 11.604], [6.209, 0.022, 7.255], [9.738, 0.662, 9.626], [0.701, 8.116, 7.077], [10.209, 9.089, 5.059], [0.111, 4.015, 9.867], [0.894, 3.808, 13.726], [6.171, 10.5, 5.625], [0.667, 1.459, 7.515], [8.34, 6.259, 10.096], [0.459, 2.504, 14.64], [4.172, 7.196, 9.91], [5.818, 1.536, 5.164], [7.659, 10.104, 5.049], [1.819, 3.884, 7.766], [4.148, 8.184, 5.714], [5.887, 1.155, 8.365], [1.2, 8.951, 5.773], [4.926, 4.071, 5.611], [9.696, 1.158, 8.105], [5.078, 9.391, 5.124], [8.602, 2.813, 10.897], [6.098, 4.438, 11.43], [1.77, 10.483, 5.785], [5.759, 2.565, 7.574], [6.58, 9.688, 18.22], [4.429, 2.552, 23.526], [0.429, 9.556, 21.938], [6.848, 4.424, 20.096], [7.257, 2.396, 18.393], [7.765, 7.681, 18.291], [7.095, 7.802, 22.424], [8.919, 6.282, 19.171], [4.432, 6.051, 23.525], [3.286, 0.803, 23.948], [9.854, 3.885, 19.344], [5.728, 7.801, 23.896], [4.427, 4.121, 19.17], [0.431, 6.054, 21.938], [5.679, 9.555, 21.94], [8.187, 1.938, 14.679], [0.476, 4.302, 23.893], [8.205, 2.552, 22.135], [8.207, 6.053, 22.133], [0.355, 5.884, 19.773], [6.74, 7.828, 20.228], [6.501, 0.248, 15.69], [1.736, 0.726, 20.309], [5.264, 6.164, 19.875], [3.537, 10.492, 15.717], [4.735, 0.966, 19.163], [8.535, 4.303, 23.946], [0.461, 9.673, 19.777], [5.676, 2.554, 21.939], [3.287, 7.803, 23.947], [9.307, 3.303, 16.702], [1.125, 7.792, 20.16], [0.426, 2.551, 21.935], [9.681, 2.551, 23.522], [3.285, 4.303, 23.951], [4.014, 9.375, 18.055], [5.727, 4.301, 23.895], [9.684, 9.552, 23.526], [6.952, 0.779, 20.365], [9.68, 6.051, 23.523], [0.479, 0.804, 23.895], [8.176, 4.374, 18.354], [1.844, 4.303, 22.422], [2.957, 9.553, 22.136], [2.607, 9.07, 16.724], [5.68, 6.052, 21.938], [6.934, 4.714, 16.718], [9.835, 1.079, 19.68], [1.65, 4.355, 20.362], [8.538, 0.804, 23.95], [4.431, 9.553, 23.525], [7.094, 0.803, 22.424], [8.677, 8.448, 16.563], [8.205, 0.533, 18.728], [1.693, 6.137, 16.176], [7.964, 5.809, 16.872], [2.954, 2.553, 22.137], [2.958, 6.052, 22.136], [5.829, 2.504, 19.826], [5.727, 0.804, 23.897], [1.844, 0.802, 22.421], [5.242, 9.372, 19.84], [2.071, 2.727, 18.159], [8.206, 9.553, 22.142], [1.846, 7.802, 22.422], [4.141, 7.726, 20.13], [8.537, 7.8, 23.95], [0.478, 7.804, 23.894], [7.093, 4.302, 22.422], [5.913, 6.751, 18.117], [5.048, 0.418, 17.097], [0.798, 2.542, 19.825], [3.072, 8.212, 10.841], [7.512, 0.791, 12.371], [9.533, 2.034, 15.695], [0.962, 9.797, 17.733], [5.968, 7.442, 14.339], [4.562, 2.409, 16.963], [9.397, 7.398, 12.083], [5.469, 1.988, 14.029], [1.032, 5.089, 14.662], [0.862, 8.018, 16.021], [5.294, 6.101, 16.02], [10.212, 10.054, 14.878], [6.692, 0.934, 14.08], [3.31, 4.753, 16.616], [4.544, 4.618, 11.926], [7.15, 5.439, 12.22], [9.313, 0.675, 16.921], [3.325, 7.316, 16.115], [10.086, 9.377, 16.331], [3.626, 0.738, 13.476], [5.622, 8.288, 12.992], [1.061, 5.856, 17.955], [5.533, 9.981, 13.388], [2.351, 3.521, 12.975], [3.516, 3.498, 17.745]]}, "structure_after_r2SCAN": {"cell_angstrom": [10.5, 10.5, 29.0], "elements": "Si O Si O O Si Si O Si O O O O Si O Si O O O O Si O Si O O Si Si Si O O O O Si O O Si O O O Si O O O Si O Si O O O O O O O Si Si O O O O O O O Si Si Si O Si O O Si O O O Hf O O O Hf Hf O Hf O O O O O O O O O O Hf O O O Hf O O O Hf O O O O O Hf O O O Hf O Hf O Hf Hf O Hf O O O O O Hf Hf O Hf Hf O O O Hf O Hf Hf O O Hf O O O Hf O Hf Hf V O V O O O O O O O Ca O V O O O O O V Ca V O O O V", "tags": "0000110001101111111110100001111010101101010011010100110011100000000011001221112122121221222111111121221122212212212212111222111122122112212221111111111111111111111111111", "positions_angstrom": [[4.75, 7.036, 8.396], [2.42, 5.132, 5.651], [0.911, 1.338, 5.916], [9.968, 1.146, 5.146], [9.433, 9.248, 18.913], [7.318, 5.656, 9.014], [4.015, 5.354, 6.028], [6.361, 6.863, 8.606], [9.177, 10.267, 5.58], [10.25, 8.111, 9.645], [3.674, 2.13, 11.218], [8.077, 5.046, 7.749], [10.335, 4.222, 12.493], [3.387, 0.829, 10.22], [6.357, 4.627, 9.82], [0.082, 8.194, 11.244], [2.709, 4.407, 10.209], [1.574, 7.568, 11.57], [4.399, 0.848, 8.984], [2.197, 8.644, 9.256], [1.515, 4.658, 9.147], [4.184, 5.686, 7.637], [3.352, 3.73, 11.513], [8.884, 2.545, 7.861], [4.571, 6.675, 5.24], [6.017, 2.934, 6.003], [1.333, 4.062, 6.244], [7.439, 1.862, 11.039], [4.159, 7.914, 12.439], [6.913, 7.959, 11.566], [3.575, 10.055, 11.218], [9.097, 10.41, 7.22], [10.119, 3.306, 11.176], [2.568, 8.235, 5.259], [1.826, 0.822, 9.843], [8.727, 3.839, 6.888], [0.275, 9.784, 11.585], [6.915, 1.21, 9.626], [7.56, 3.459, 5.799], [8.014, 6.762, 11.539], [10.188, 4.301, 6.251], [6.324, 2.86, 11.654], [1.618, 2.688, 5.41], [0.97, 7.788, 8.612], [1.278, 6.195, 8.757], [0.456, 0.605, 10.682], [4.386, 8.223, 7.336], [0.375, 1.926, 11.604], [6.209, 0.022, 7.255], [9.738, 0.673, 9.623], [0.701, 8.116, 7.077], [10.209, 9.089, 5.059], [0.206, 4.024, 9.855], [0.994, 3.895, 13.598], [6.171, 10.5, 5.625], [0.667, 1.459, 7.515], [8.398, 6.23, 10.061], [0.664, 2.543, 14.464], [4.198, 7.218, 9.901], [5.818, 1.536, 5.164], [7.659, 10.104, 5.049], [1.819, 3.884, 7.766], [4.148, 8.184, 5.714], [5.887, 1.155, 8.365], [1.2, 8.951, 5.773], [4.926, 4.071, 5.611], [9.696, 1.158, 8.105], [5.078, 9.391, 5.124], [8.624, 2.94, 10.764], [6.182, 4.441, 11.422], [1.77, 10.483, 5.785], [5.759, 2.565, 7.574], [6.952, 9.745, 18.024], [4.807, 2.642, 23.271], [0.807, 9.646, 21.682], [7.215, 4.502, 19.869], [7.609, 2.464, 18.159], [8.134, 7.777, 18.002], [7.473, 7.892, 22.168], [9.307, 6.362, 18.86], [4.81, 6.141, 23.27], [3.664, 0.893, 23.692], [10.215, 3.992, 19.168], [6.106, 7.891, 23.64], [4.775, 4.232, 18.933], [0.809, 6.144, 21.682], [6.057, 9.645, 21.684], [8.397, 2.01, 14.56], [0.854, 4.392, 23.637], [8.583, 2.642, 21.879], [8.585, 6.143, 21.877], [0.718, 5.961, 19.522], [7.117, 7.89, 20.0], [6.832, 0.21, 15.547], [2.103, 0.822, 20.068], [5.649, 6.232, 19.611], [3.845, 10.555, 15.524], [5.103, 0.989, 18.994], [8.913, 4.393, 23.69], [0.827, 9.762, 19.511], [6.054, 2.644, 21.684], [3.665, 7.893, 23.692], [9.634, 3.38, 16.566], [1.493, 7.884, 19.929], [0.804, 2.641, 21.679], [10.059, 2.641, 23.267], [3.663, 4.393, 23.695], [4.377, 9.409, 17.827], [6.105, 4.391, 23.64], [10.061, 9.642, 23.27], [7.353, 0.9, 20.134], [10.058, 6.141, 23.267], [0.857, 0.894, 23.639], [8.554, 4.444, 18.1], [2.222, 4.393, 22.166], [3.335, 9.643, 21.88], [2.969, 9.099, 16.498], [6.057, 6.142, 21.683], [7.208, 4.73, 16.55], [10.208, 1.163, 19.402], [2.029, 4.434, 20.119], [8.915, 0.894, 23.694], [4.809, 9.643, 23.269], [7.472, 0.893, 22.169], [9.035, 8.477, 16.328], [8.558, 0.601, 18.482], [2.04, 6.204, 15.941], [8.216, 5.831, 16.597], [3.332, 2.643, 21.881], [3.336, 6.142, 21.88], [6.176, 2.575, 19.552], [6.105, 0.894, 23.641], [2.222, 0.892, 22.165], [5.598, 9.416, 19.587], [2.396, 2.813, 17.894], [8.584, 9.643, 21.886], [2.224, 7.892, 22.166], [4.51, 7.772, 19.922], [8.915, 7.89, 23.694], [0.856, 7.894, 23.638], [7.471, 4.392, 22.166], [6.261, 6.884, 17.871], [5.382, 0.473, 16.85], [1.162, 2.634, 19.557], [3.084, 8.23, 10.863], [7.761, 0.842, 12.237], [9.768, 2.101, 15.516], [1.336, 9.864, 17.513], [6.223, 7.584, 14.217], [4.939, 2.474, 16.836], [9.424, 7.405, 12.081], [5.632, 2.019, 14.05], [1.163, 5.154, 14.551], [1.22, 8.053, 15.816], [5.634, 6.144, 15.78], [10.642, 10.126, 14.65], [6.895, 0.986, 13.921], [3.659, 4.78, 16.302], [4.638, 4.639, 11.903], [7.223, 5.451, 12.203], [9.615, 0.693, 16.676], [3.687, 7.355, 15.882], [10.459, 9.457, 16.096], [3.854, 0.777, 13.322], [5.752, 8.365, 12.86], [1.528, 5.935, 17.762], [5.762, 10.078, 13.207], [2.416, 3.626, 12.828], [3.854, 3.595, 17.508]]}, "run_times": ["melt and quench of 2 cells with the learned potential PET-MAD, 64 runs (169 atoms): 3,159 to 12,857 s each on 4 vCPUs (AMD EPYC, Intel Xeon).", "r²SCAN relaxation, 128 runs (169 atoms): 112 to 1,063 s each on 16 vCPUs (AMD EPYC, Intel Xeon).", "HSE06 single point, 4 runs (169 atoms): 953 to 1,256 s each on 16 vCPUs (AMD EPYC, Intel Xeon)."]}